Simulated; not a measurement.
{"formula": "La6Mg23Ge", "space_group": "Fm-3m", "property": "relaxed structure and formation energy", "method": {"name": "r²SCAN", "program": "dft", "known_error": "On alloys and other crystals with few anions or none in our tests, it missed measured formation enthalpies by 0.05 eV per atom and volumes by 1.5% on average. Its competing phases and elements may have used any of our builds. Put on one zero, their energies agreed within 0.13 meV per atom in nine of ten, but about one magnetic run in fifty ended in another state."}, "notes": ["A learned potential took the relaxation's first steps, and DFT finished it. No distortion of lower symmetry was looked for, except any that an order of spins or orbitals brings, so the crystal may be unstable against one.", "The hull is built from a list of measured and predicted phases of these elements, in the same method. Most of those were relaxed by a learned potential and then loosely by DFT, which in a few left the potential's cell as it was.", "The states at the Fermi level are averaged over about 0.1 eV.", "A label such as Mg1 counts that element's sites, in the structure's order.", "The formation energy is relative to double hcp La, hcp Mg and diamond Ge.", "Our list of phases has no other structure of this formula, so none was compared."], "values": {"formation_energy_eV_per_atom": -0.196, "energy_above_hull_meV_per_atom": 0, "cohesive_energy_eV_per_atom": 2.42, "band_gap_eV": 0.0, "states_at_fermi_level_per_eV_per_atom": 0.65, "unenhanced_sommerfeld_coefficient_mJ_per_K2_per_mol_of_atoms": 1.52, "density_g_per_cm3": 3.08, "volume_Å3_per_atom": 26.32, "magnetic_order": "none", "dimensions_of_bonding": 3, "is_polar": false, "nearest_neighbours_Å": {"Mg–Mg": 3.0, "La–Ge": 3.04}, "neighbours": {"La": "1 Ge at 3.04 Å and 12 Mg (4 at 3.57, 4 at 3.62 and 4 at 3.72 Å)", "Mg1": "8 Mg at 3.12 Å [cube]", "Mg2": "8 Mg (4 at 3.00 and 4 at 3.20 Å) and 4 La at 3.72 Å [icosahedron]", "Mg3": "10 Mg (7 at 3.12 to 3.20 and 3 at 3.60 Å) and 3 La at 3.57 Å", "Mg4": "9 Mg (3 at 3.00, 3 at 3.18 and 3 at 3.21 Å) and 3 La at 3.62 Å [icosahedron]", "Ge": "6 La at 3.04 Å [octahedron]"}, "lowest_mixture_of_other_formulas": [{"formula": "La2Mg17", "space_group": "P6_3/mmc", "share_of_atoms": 0.518, "formation_energy_eV_per_atom": -0.093, "structure_is_from": "the Materials Project"}, {"formula": "LaMg3", "space_group": "Fm-3m", "share_of_atoms": 0.404, "formation_energy_eV_per_atom": -0.152, "structure_is_from": "the Materials Project"}, {"formula": "La4Ge3", "space_group": "I-43d", "share_of_atoms": 0.078, "formation_energy_eV_per_atom": -0.974, "structure_is_by_analogy": true}], "energy_above_that_mixture_meV_per_atom": -11}, "structure": {"cell": {"a": 14.672}, "sites": [["La", "24e", 0.2931, 0, 0], ["Mg", "4a", 0, 0, 0], ["Mg", "24d", 0, 0.25, 0.25], ["Mg", "32f", 0.1226, 0.1226, 0.1226], ["Mg", "32f", 0.3274, 0.3274, 0.3274], ["Ge", "4b", 0.5, 0.5, 0.5]], "relaxed_in": "r²SCAN", "before_relaxation": {"source": "a guess, made by putting other elements into another crystal's structure, and relaxing or resizing it with learned potentials", "space_group": "Fm-3m", "cell": {"a": 14.617}, "sites": [["La", "24e", 0.2924, 0, 0], ["Mg", "4a", 0, 0, 0], ["Mg", "24d", 0, 0.25, 0.25], ["Mg", "32f", 0.1215, 0.1215, 0.1215], ["Mg", "32f", 0.3278, 0.3278, 0.3278], ["Ge", "4b", 0.5, 0.5, 0.5]]}}, "notes_on_the_results": {"notes": ["The relaxed crystal is itself among the listed phases, one built by analogy with a form of Ac₆Mg₂₃Ge.", "No moments survive from a start with parallel spins."]}, "run_times": {"relaxation_and_ground_state": ["The learned potential PET-MAD, first guess at the structure, which DFT may not use (30 atoms): 12 s on 4 vCPUs (Intel Xeon).", "r²SCAN single point, 2 runs (30 atoms): 18 s (4×4×4 k-mesh, light settings) and 25 s (16 k-points, spin-polarised) on 4 vCPUs.", "r²SCAN single point, 2 runs (30 atoms): 8 s (5×5×5 k-mesh) and 12 s (4×4×4 k-mesh, spin-polarised, light settings) on 16 vCPUs (AMD EPYC).", "r²SCAN relaxation (30 atoms, 4×4×4 k-mesh, 5 steps): 19 s on 16 vCPUs (Intel Xeon).", "r²SCAN single point with band energies (30 atoms, 4×4×4 k-mesh, bands at 32 k-points): 23 s on 16 vCPUs (AMD EPYC).", "Together these used 20 vCPU-minutes."]}}